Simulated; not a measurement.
{"formula": "Cu2HgGeTe2Se2", "space_group": "C2", "property": "electronic permittivity and Born charges", "method": {"name": "HSE06 perturbation theory, with the ions held, on the structure from r²SCAN+rVV10", "program": "dft", "known_error": "In our tests of HSE06 on 19 crystals without moments, the electronic permittivity was typically 2% from the measured one, and at worst 35% too low."}, "notes": ["HSE06, or a U, can also open a gap in a crystal that is really a metal, and an insulator's response then doesn't apply to it.", "The structure's stability wasn't tested in HSE06.", "The remaining notes are on the crystal's structure and ground state.", "The ground state's two gaps alone don't show whether spin–orbit coupling has inverted the bands.", "r²SCAN+rVV10 puts Cu's and Ag's filled d levels too high, so such a compound's gap is typically 0.6 to 1.1 eV too narrow, and can close."], "caution": "Some of these results are doubtful; see the notes after them.", "structure": {"cell": {"a": 12.838, "b": 5.965, "c": 5.95, "beta": 116.75}, "sites": [["Cu", "4c", 0.2498, 0, 0.2773], ["Hg", "2a", 0, 0.5035, 0], ["Ge", "2b", 0, 0.0315, 0.5], ["Te", "4c", 0.1416, 0.7773, 0.8699], ["Se", "4c", 0.134, 0.2424, 0.3976]], "relaxed_in": "r²SCAN+rVV10", "starting_structure": "a calculated one from the Open Quantum Materials Database"}, "values": {"electronic_permittivity": null, "refractive_index": null, "principal_refractive_indices": null, "birefringence": null, "reflectance_below_the_gap": null, "electronic_polarisability_Å3_per_formula_unit": null, "electronic_permittivity_tensor": null, "born_charges_e": null}, "ground_state": {"method": "r²SCAN+rVV10", "program": "dft", "energy_above_hull_meV_per_atom": 20, "magnetic_order": "none"}, "notes_on_the_results": {"notes": ["The numbers that follow are only as calculated, and are too unsure to count as results. The response to a field didn't converge with the k-points of our usual mesh, and no finer one was run.", "Electronic permittivity ε∞, with the ions held: 10.32 along b, and from 10.18 to 10.71 in the plane of a and c, with a mean of 10.41. Well below the gap and above the vibrations, the mean gives a refractive index of 3.226, and the birefringence is 0.082.", "Born charges in e, as means over directions: Cu +0.96, Hg +3.00 (principal values +2.62, +3.17 and +3.20), Ge +2.45, Te −1.49 (principal values −2.41, −1.26 and −0.81), Se −2.19 (principal values −3.15, −2.03 and −1.39).", "The crystal has no gap in r²SCAN+rVV10, and a separate run found one of 0.42 eV in HSE06. Band gap in HSE06, with spin–orbit coupling: 0.31 eV, against 0.42 eV without it.", "Where the gap without exact exchange is narrow or closed, as it is here, HSE06's electronic permittivity can be far off."]}, "run_times": {"this_property": ["HSE06 single point (8 atoms, 36 k-points): 26 s on 16 vCPUs (AMD EPYC).", "HSE06 DFPT permittivity and Born charges with their ground state (8 atoms, 36 k-points): 42 min on 16 vCPUs (AMD EPYC).", "Together these used 11 vCPU-hours."]}}